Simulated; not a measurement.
{"formula": "TlBiVCl6", "space_group": "P-31c", "property": "electric field gradients and quadrupole couplings", "method": {"name": "r²SCAN+U+rVV10 (U = 1 eV on V)", "program": "dft", "known_error": "In our tests on 74 crystals, none a known magnet or with a U, 83 quadrupole couplings lay typically 10% from the measured ones, but small ones can be far off, and in four salts with nearly degenerate d orbitals Fe's Mössbauer splittings were mostly 1.6 to 3 times too large."}, "notes": ["The gradients are for atoms at rest. Vzz is the tensor's principal value of largest size. A coupling is the size of eQVzz/h, for the isotope's tabulated quadrupole moment Q (Stone, IAEA, INDC(NDS)-0833, 2021, and for Bi arXiv:2503.19488). The gradients are calculated with harder PAW data than usual, which can change the gradients at elements other than Bi by about a tenth.", "Spin–orbit coupling is left out, which can move the gradients at and beside Tl and Bi. In our tests it moved some heavy elements' by next to nothing, and Bi's in Bi₂Se₃ by over half.", "The gradients are those of the magnetic state, whose order, uneven filling of the orbitals or slight distortion can give a site a gradient or an asymmetry that the structure's symmetry forbids. Where it makes a site's atoms differ, the largest is given. An NQR line leaves out the hyperfine field of that order, which would split it.", "The remaining notes are on the crystal's structure and ground state.", "In our tests on five chlorides and bromides, the gap in r²SCAN with a U was up to 1.5 eV too narrow.", "With spin–orbit coupling a gap in r²SCAN+U+rVV10 is usually too narrow, so it needn't be nearer the real one than the gap without.", "r²SCAN+U+rVV10 can choose the wrong magnetic order, or give one to a crystal that really has none."], "caution": "The crystal's structure or ground state is in some doubt; see the notes after the results.", "values": {"sites": {"Tl": {"Vzz_1e21_V_per_m2": -2.58, "asymmetry": 0.0}, "Bi": {"Vzz_1e21_V_per_m2": 6.45, "asymmetry": 0.02, "Vzz_axis": "along c", "isotope": "209Bi", "quadrupole_coupling_size_MHz": 65.8, "highest_NQR_line_MHz": 11.0}, "V": {"Vzz_1e21_V_per_m2": 0.129, "asymmetry": 0.01, "isotope": "51V", "quadrupole_coupling_size_MHz": 0.162, "highest_NQR_line_MHz": 0.035}, "Cl": {"Vzz_1e21_V_per_m2": -8.24, "asymmetry": 0.68, "isotope": "35Cl", "quadrupole_coupling_size_MHz": 16.3, "highest_NQR_line_MHz": 8.76}}}, "structure": {"cell": {"a": 6.795, "c": 13.451}, "sites": [["Tl", "2b", 0, 0, 0], ["Bi", "2c", "1/3", "2/3", 0.25], ["V", "2d", "2/3", "1/3", 0.25], ["Cl", "12i", 0.0241, 0.3826, 0.6398]], "relaxed_in": "r²SCAN+U+rVV10 (U = 1 eV on V)", "starting_structure": "a calculated one from the Alexandria database"}, "ground_state": {"method": "r²SCAN+U+rVV10", "program": "dft", "energy_above_hull_meV_per_atom": 40, "magnetic_order": "antiferromagnetic", "kind_of_order_is_decided_in_this_method": false}, "notes_on_the_results": {"notes": ["By Löwdin's projections, Bi's p orbital along the axis of Vzz holds 0.59 electrons, and the two across it 0.61 each on average. These counts move charge from anions to cations, so they compare only between sites with like neighbours, and to about 0.03 electron. In our tests an imbalance of under 0.2 electron followed the gradient poorly.", "The remaining notes are on the crystal's structure and ground state.", "The magnetic order is undecided, since the lowest states are too close to rank with confidence.", "The gap depends on the order: in r²SCAN+U+rVV10 and on the same k-points, another state, with a net moment of 3.0 μB per formula unit, has a gap that is 0.06 eV narrower.", "The ground state's band edges weren't searched for again with spin–orbit coupling, so its gap with that may be too wide."]}, "run_times": {"this_property": ["r²SCAN+U+rVV10 single point with electric field gradients (36 atoms, 54 k-points, spin-polarised, 800 eV cutoff): 7.5 min on 16 vCPUs (Intel Xeon).", "r²SCAN+U+rVV10 single point (36 atoms, 54 k-points, spin-polarised): 2.1 min on 16 vCPUs (Intel Xeon).", "Together these used 2.6 vCPU-hours."]}}